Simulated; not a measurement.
{"formula": "La2Pd2Zn", "space_group": "P4/mbm", "property": "electric field gradients and quadrupole couplings", "method": {"name": "r²SCAN", "program": "our DFT code", "known_error": "In our tests on 74 crystals, 83 quadrupole couplings of various elements lay typically 10% from the measured ones, and within 25% four times in five, though small ones can be far off."}, "notes": ["The gradients are for atoms at rest. Vzz is the tensor's principal value of largest size. A coupling is the size of eQVzz/h, for the isotope's tabulated quadrupole moment Q (Stone, IAEA, INDC(NDS)-0833, 2021).", "The gradient at Pd is what is left of large parts that cancel. In our repeats of gradients over 0.3 × 10²¹ V/m² that passed our other checks, our DFT code's and VASP's sizes differed by over a quarter at 3 of 36 sites of Pd and 12 of 55 of Pt."], "caution": "Some of these results are doubtful; see the notes after them.", "values": {"sites": {"La": {"Vzz_1e21_V_per_m2": -4.59, "asymmetry": 0.05, "Vzz_axis": "along c", "isotope": "139La", "quadrupole_coupling_size_MHz": 22.8, "highest_NQR_line_MHz": 4.89}, "Pd": {"Vzz_1e21_V_per_m2": 10.2, "asymmetry": 0.57, "isotope": "105Pd", "quadrupole_coupling_size_MHz": 162, "highest_NQR_line_MHz": 46.1}, "Zn": {"Vzz_1e21_V_per_m2": 1.93, "asymmetry": 0.0, "isotope": "67Zn", "quadrupole_coupling_size_MHz": 5.68, "highest_NQR_line_MHz": 1.71}}}, "structure": {"cell": {"a": 7.692, "c": 4.01}, "sites": [["La", "4g", 0.1784, 0.6784, 0], ["Pd", "4h", 0.3711, 0.8711, 0.5], ["Zn", "2b", 0, 0, 0.5]], "relaxed_in": "r²SCAN", "starting_structure": "a calculated one from the Open Quantum Materials Database"}, "ground_state": {"method": "r²SCAN", "program": "our DFT code", "energy_above_hull_meV_per_atom": 42, "magnetic_order": "none"}, "notes_on_the_results": {"notes": ["At Pd and Zn, a coarser mesh of k-points may change the gradient by up to a quarter, or by 0.04 × 10²¹ V/m² where it is small."]}, "run_times": {"this_property": ["Our DFT code, r²SCAN single point with electric field gradients, 2 runs (10 atoms): 12 s (784 k-points) and 19 s (1,620 k-points) on 16 vCPUs (AMD EPYC)."]}}